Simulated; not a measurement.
{"material": "amorphous SiO₂/largely crystalline HfO₂ with an oxide layer of 75% Dy and 25% Sm", "family": "dipole layers between amorphous silica and largely crystalline hafnia", "design": {"dopant": "Dy", "codopant": "Sm", "share": 25}, "added_cations_1e14_per_cm2": {"Dy": 5.44, "Sm": 1.81}, "method": "Learned potentials made this structure. NEP89 quenched the two films, and PET-MAD relaxed them, and then, with every mass set to 25 u, melted the middle of the stack at 5000 K, held it at 3200 K for 4.5 ps, cooled it to 1400 K in 9 ps and then to 100 K, and relaxed it. r²SCAN in our DFT code at 500 eV (PAW, Γ point, dipole correction) then relaxed it for up to 12 steps, towards 0.12 eV/Å. Atoms tagged 0 stayed where the potentials put them, and those tagged 2 moved as one body. The undoped stacks' and crystalline oxides' values were calculated beforehand in our DFT code, with the same PAW files. A threshold shift is the vacuum step of a blank, which is the same stack with a layer of HfO₂, less this stack's. The learned potential is poor for open 4f shells, so it melted Y in place of Dy, and only the DFT relaxation tells the two apart. There Dy is trivalent, with its 4f electrons held in the core, so their levels are left out of the gap. The learned potential is poor for open 4f shells, so it melted Y in place of Sm, and only the DFT relaxation tells the two apart. There Sm is trivalent, with its 4f electrons held in the core, so their levels are left out of the gap.", "check_against_measurements": "This method missed its check: for six elements, differences between mean shifts were 0.32 V off, where 0.25 was allowed and predicting no change gives 0.44. That supports a large change's direction, and not its size. The other quantities are unchecked. Measured with Dy alone, in other stacks: about −0.25 V from a 1 nm cap, of which an unknown share reached the interface (Van Elshocht et al., Journal of Vacuum Science and Technology B 27, 209, 2009). No measured shift was compared for Sm.", "limits": "There is no silicon channel, gate metal or fixed charge, and the layer was put at the interface by hand. The potentials have no explicit long-range electrostatics. PET-MAD's energies favour large dipoles more than r²SCAN's do, so it probably exaggerates differences between layers. The slab's free faces can set its gap. The melt's height is fixed by an assumed volume for each oxide, which the added thickness mostly repeats.", "note": "This is one small glass. Its step scatters from glass to glass by 0.6 to 1.2 V, depending on the layer, so only the mean of many is a prediction. A state's shares are as our DFT code divides it among the atoms, and another division would give other shares.", "caution": "Some of these results are doubtful; see the notes after them.", "zero_of_the_shifts": "The blank only adds HfO₂ to HfO₂, which should shift nothing, yet its vacuum step lies 0.26 ± 0.05 V from that of the stack with no layer, for an unknown cause. So the zero of these shifts is unsure by about that much, and those from the blank were mostly more negative than the measured ones.", "threshold_shift_of_all_cells_V": {"mean": -0.396, "standard_error": 0.062, "cells": 128, "mean_from_the_stack_with_no_layer": -0.131}, "r2SCAN": {"vacuum_step_hafnia_less_silica_eV": 0.065, "slab_gap_eV": 3.707, "highest_filled_state_shares": {"O": 0.95, "Si": 0.0, "Hf": 0.05, "Sm": 0.0, "Dy": 0.0}, "lowest_empty_state_shares": {"O": 0.53, "Si": 0.02, "Hf": 0.42, "Sm": 0.01, "Dy": 0.02}, "threshold_shift_V": -1.48, "largest_force_left_eV_per_angstrom": 0.262, "dopants": {"Dy": {"effective_coordination_number": 5.53, "oxygen_bond_angstrom": 2.282, "share_of_its_oxygens_on_Si": 0.4, "share_of_its_oxygens_on_Hf": 0.64}, "Sm": {"effective_coordination_number": 3.72, "oxygen_bond_angstrom": 2.254, "share_of_its_oxygens_on_Si": 0.71, "share_of_its_oxygens_on_Hf": 0.0}}, "Si_O_Si_bridges": 42, "oxygens_on_one_Si": 12, "O_O_bonds": 0}, "structure_from_the_learned_potentials": {"cell_angstrom": [10.5, 10.5, 29.0], "elements": "O O O O O Si Si O Si Si Si O Si Si O O O Si O Si Si O O Si Si Si O O O O O Si O O O O O O O O Si O O O Si O O O O O O O O Si O O O Si Si O Si Si Si O Si O Si O O O O O Hf O O O Hf O Hf O O O O O O O Hf O O O Hf Hf O O O O Hf O O O O O O Hf Hf O Hf O Hf O O Hf O O Hf Hf O O Hf O Hf O Hf O Hf O Hf O O Hf O Hf O O Hf O O O O O O O Hf Hf O Sm O O Dy Dy O O Dy Sm O O O Dy O Dy O Dy O O", "tags": "10101100000011110010110100110001001100111010000101011100101101001011011021122222121211221221222121211111111222211122211221121112221212122121121111111111111111111111", "positions_angstrom": [[2.053, 6.3, 12.712], [6.463, 9.793, 5.244], [7.612, 7.711, 11.675], [7.145, 3.904, 5.624], [7.009, 5.234, 12.549], [9.348, 0.767, 8.981], [5.062, 9.721, 6.082], [4.737, 3.018, 6.168], [2.286, 0.317, 6.161], [1.471, 7.931, 7.43], [6.609, 5.971, 8.517], [3.157, 4.156, 7.898], [2.083, 4.8, 12.007], [0.984, 7.513, 12.983], [1.178, 8.033, 9.024], [10.051, 6.92, 13.471], [5.326, 6.929, 8.142], [5.747, 4.28, 6.359], [1.54, 8.21, 14.348], [3.699, 2.698, 7.357], [0.846, 9.087, 10.185], [5.08, 3.23, 10.786], [3.79, 0.089, 5.525], [3.214, 3.688, 14.486], [8.681, 3.822, 6.192], [6.807, 9.943, 8.511], [10.055, 10.04, 9.788], [3.417, 9.222, 12.481], [4.597, 8.189, 5.972], [6.177, 4.528, 7.91], [0.676, 4.201, 8.536], [4.045, 2.206, 10.156], [8.748, 3.639, 7.812], [8.982, 10.395, 5.304], [0.637, 8.354, 11.616], [6.56, 5.837, 10.137], [1.889, 9.407, 6.873], [8.011, 6.479, 7.796], [9.724, 2.166, 9.769], [7.709, 0.781, 8.916], [2.166, 4.113, 9.211], [4.516, 2.015, 8.576], [6.224, 6.346, 16.071], [9.978, 0.842, 7.52], [9.97, 1.032, 5.905], [5.452, 10.163, 7.621], [8.366, 7.775, 5.481], [2.474, 2.693, 9.962], [2.732, 6.909, 7.178], [2.072, 10.098, 10.362], [0.962, 0.732, 5.297], [4.674, 8.151, 14.596], [4.009, 0.941, 11.172], [2.784, 0.052, 11.761], [9.45, 2.54, 5.545], [2.49, 1.681, 7.035], [5.086, 7.102, 12.15], [7.912, 9.303, 5.822], [4.765, 8.494, 12.997], [6.528, 9.248, 9.936], [9.066, 6.73, 6.536], [6.516, 6.508, 11.66], [4.341, 6.862, 6.832], [4.889, 5.607, 5.928], [7.16, 9.299, 11.487], [9.337, 5.275, 5.854], [9.722, 3.735, 9.118], [5.995, 9.488, 12.622], [0.046, 7.358, 6.866], [2.407, 5.168, 10.421], [9.0, 4.595, 10.252], [7.828, 9.237, 7.456], [9.59, 9.476, 22.216], [9.336, 7.879, 17.99], [0.074, 2.304, 15.995], [0.202, 0.726, 21.937], [6.921, 7.725, 23.308], [5.77, 2.476, 23.747], [4.33, 2.474, 22.227], [2.962, 9.467, 23.689], [9.375, 9.466, 20.112], [0.518, 5.976, 23.753], [1.898, 4.514, 15.131], [5.77, 5.979, 23.747], [1.354, 8.207, 18.908], [3.843, 2.456, 20.119], [6.922, 4.226, 23.313], [2.96, 5.97, 23.701], [4.417, 4.681, 14.976], [0.203, 4.224, 21.94], [9.587, 2.476, 22.219], [3.185, 7.597, 19.381], [2.924, 0.724, 21.742], [5.45, 4.224, 21.931], [2.961, 2.466, 23.706], [6.445, 7.879, 18.056], [9.588, 5.976, 22.216], [8.913, 2.519, 20.017], [0.518, 2.473, 23.756], [9.986, 4.558, 17.989], [7.25, 4.424, 17.67], [3.568, 0.985, 17.644], [3.845, 7.14, 17.518], [5.322, 1.717, 17.069], [0.253, 6.453, 18.5], [6.807, 9.557, 19.994], [0.003, 9.813, 18.418], [5.451, 7.722, 21.921], [4.333, 5.972, 22.226], [2.928, 7.712, 21.741], [8.209, 2.48, 23.685], [7.846, 7.955, 19.603], [6.721, 2.385, 15.693], [4.408, 5.995, 20.038], [1.67, 7.721, 23.326], [1.668, 4.221, 23.332], [8.178, 4.226, 21.728], [9.016, 4.691, 14.912], [5.834, 5.841, 18.035], [8.178, 0.73, 21.728], [6.918, 0.726, 23.31], [9.544, 6.006, 20.074], [3.091, 0.679, 19.516], [8.209, 9.476, 23.677], [3.396, 4.328, 19.566], [0.474, 9.743, 16.466], [7.782, 0.741, 19.628], [2.925, 4.214, 21.748], [0.519, 9.474, 23.754], [4.335, 9.472, 22.219], [6.306, 1.714, 18.739], [1.67, 0.722, 23.328], [1.2, 0.645, 19.189], [0.206, 7.726, 21.932], [8.4, 4.366, 19.36], [5.77, 9.476, 23.74], [8.21, 5.98, 23.68], [3.896, 9.382, 19.97], [8.18, 7.724, 21.725], [7.056, 5.984, 19.668], [4.493, 4.206, 17.956], [5.448, 0.726, 21.925], [0.052, 4.232, 16.056], [6.196, 8.453, 16.148], [1.672, 0.719, 12.728], [9.844, 1.226, 12.26], [0.666, 4.053, 12.123], [7.964, 8.89, 15.463], [8.3, 0.718, 15.778], [1.366, 0.771, 15.079], [8.798, 0.377, 17.91], [9.809, 0.449, 14.217], [2.994, 6.569, 15.516], [7.122, 3.466, 10.933], [3.222, 2.175, 15.0], [8.236, 10.43, 11.675], [1.966, 5.659, 19.223], [9.334, 4.948, 12.681], [0.755, 6.38, 16.496], [6.758, 4.465, 15.15], [3.146, 3.912, 12.846], [9.998, 8.018, 15.526], [8.442, 2.873, 12.496], [6.001, 10.445, 16.462]]}, "structure_after_r2SCAN": {"cell_angstrom": [10.5, 10.5, 29.0], "elements": "O O O O O Si Si O Si Si Si O Si Si O O O Si O Si Si O O Si Si Si O O O O O Si O O O O O O O O Si O O O Si O O O O O O O O Si O O O Si Si O Si Si Si O Si O Si O O O O O Hf O O O Hf O Hf O O O O O O O Hf O O O Hf Hf O O O O Hf O O O O O O Hf Hf O Hf O Hf O O Hf O O Hf Hf O O Hf O Hf O Hf O Hf O Hf O O Hf O Hf O O Hf O O O O O O O Hf Hf O Sm O O Dy Dy O O Dy Sm O O O Dy O Dy O Dy O O", "tags": "10101100000011110010110100110001001100111010000101011100101101001011011021122222121211221221222121211111111222211122211221121112221212122121121111111111111111111111", "positions_angstrom": [[2.072, 6.412, 12.56], [6.463, 9.793, 5.244], [7.656, 7.747, 11.693], [7.145, 3.904, 5.624], [7.068, 5.25, 12.504], [9.29, 0.776, 8.952], [5.062, 9.721, 6.082], [4.737, 3.018, 6.168], [2.286, 0.317, 6.161], [1.471, 7.931, 7.43], [6.609, 5.971, 8.517], [3.157, 4.156, 7.898], [2.111, 4.909, 11.888], [0.986, 7.6, 12.842], [1.262, 8.136, 9.02], [10.074, 7.013, 13.36], [5.326, 6.929, 8.142], [5.747, 4.28, 6.359], [1.585, 8.406, 14.095], [3.699, 2.698, 7.357], [0.772, 9.195, 10.119], [5.109, 3.275, 10.778], [3.79, 0.089, 5.525], [3.385, 4.039, 14.324], [8.681, 3.822, 6.192], [6.807, 9.943, 8.511], [9.901, 9.959, 9.657], [3.396, 9.159, 12.075], [4.597, 8.189, 5.972], [6.177, 4.528, 7.91], [0.676, 4.201, 8.536], [4.07, 2.268, 10.144], [8.748, 3.639, 7.812], [8.982, 10.395, 5.304], [0.558, 8.436, 11.509], [6.631, 5.869, 10.11], [1.889, 9.407, 6.873], [8.011, 6.479, 7.796], [9.683, 2.166, 9.748], [7.652, 0.833, 8.878], [2.173, 4.145, 9.192], [4.516, 2.015, 8.576], [6.248, 6.682, 15.754], [9.978, 0.842, 7.52], [9.97, 1.032, 5.905], [5.452, 10.163, 7.621], [8.366, 7.775, 5.481], [2.494, 2.752, 9.977], [2.732, 6.909, 7.178], [1.772, 10.417, 10.436], [0.962, 0.732, 5.297], [4.533, 8.329, 14.333], [4.042, 0.935, 11.055], [2.802, 0.129, 11.71], [9.45, 2.54, 5.545], [2.49, 1.681, 7.035], [5.121, 7.118, 12.005], [7.912, 9.303, 5.822], [4.721, 8.532, 12.744], [6.589, 9.232, 9.919], [9.066, 6.73, 6.536], [6.573, 6.516, 11.614], [4.341, 6.862, 6.832], [4.889, 5.607, 5.928], [7.217, 9.335, 11.468], [9.337, 5.275, 5.854], [9.728, 3.738, 9.104], [5.962, 9.553, 12.488], [0.046, 7.358, 6.866], [2.446, 5.271, 10.307], [9.0, 4.584, 10.238], [7.828, 9.237, 7.456], [9.446, 9.862, 21.769], [9.253, 8.293, 17.532], [0.389, 2.626, 15.692], [0.059, 1.112, 21.489], [6.777, 8.112, 22.86], [5.626, 2.862, 23.299], [4.186, 2.86, 21.779], [2.818, 9.854, 23.242], [9.247, 9.848, 19.686], [0.374, 6.362, 23.305], [2.042, 4.777, 14.966], [5.626, 6.365, 23.299], [1.188, 8.578, 18.674], [3.728, 2.835, 19.636], [6.778, 4.613, 22.865], [2.817, 6.357, 23.253], [4.524, 5.127, 14.628], [0.059, 4.61, 21.492], [9.443, 2.862, 21.772], [3.04, 7.994, 19.031], [2.781, 1.11, 21.294], [5.306, 4.61, 21.483], [2.818, 2.853, 23.258], [6.324, 8.269, 17.682], [9.445, 6.362, 21.768], [8.734, 2.878, 19.559], [0.374, 2.86, 23.309], [9.906, 4.891, 17.662], [7.098, 4.728, 17.325], [3.31, 1.129, 17.09], [3.778, 7.552, 17.187], [5.108, 1.96, 16.473], [0.131, 6.861, 18.1], [6.711, 9.932, 19.563], [-0.057, 10.224, 18.093], [5.308, 8.108, 21.474], [4.189, 6.358, 21.778], [2.784, 8.098, 21.293], [8.065, 2.866, 23.237], [7.751, 8.328, 19.175], [6.616, 2.657, 15.3], [4.278, 6.372, 19.62], [1.526, 8.108, 22.878], [1.524, 4.607, 22.885], [8.034, 4.612, 21.28], [9.059, 4.788, 14.72], [5.698, 6.222, 17.682], [8.034, 1.116, 21.28], [6.775, 1.113, 22.862], [9.387, 6.435, 19.64], [3.011, 1.065, 19.066], [8.065, 9.863, 23.23], [3.241, 4.723, 19.137], [0.784, 9.937, 16.329], [7.606, 1.124, 19.14], [2.782, 4.6, 21.301], [0.375, 9.86, 23.306], [4.191, 9.858, 21.771], [6.066, 1.949, 18.212], [1.526, 1.108, 22.88], [1.111, 1.102, 18.825], [0.062, 8.113, 21.484], [8.28, 4.745, 18.964], [5.626, 9.862, 23.292], [8.066, 6.366, 23.232], [3.786, 9.78, 19.55], [8.036, 8.11, 21.277], [6.932, 6.361, 19.268], [4.296, 4.67, 17.514], [5.304, 1.112, 21.477], [0.144, 4.538, 15.821], [6.103, 8.713, 15.767], [1.959, 0.825, 12.885], [10.113, 1.229, 12.294], [0.705, 4.147, 11.978], [7.856, 9.182, 15.085], [8.046, 0.924, 15.349], [1.714, 1.053, 15.222], [8.707, 0.721, 17.427], [9.894, 0.337, 14.236], [2.916, 6.89, 15.272], [7.245, 3.188, 10.936], [3.618, 2.573, 14.957], [8.246, 10.522, 11.652], [1.831, 6.055, 18.825], [9.37, 5.048, 12.577], [0.696, 6.696, 16.144], [6.804, 4.761, 14.946], [3.181, 4.01, 12.689], [10.002, 8.571, 15.2], [8.602, 2.84, 12.596], [5.811, 10.725, 15.88]]}, "notes_on_the_results": {"known_limit": "Where our DFT code holds a lanthanide's 4f shell in the core, it uses pslibrary's PAW files with an added f projector. That projector was set by agreement with VASP, so a repeat in VASP isn't wholly independent. "}, "run_times": ["melt and quench of 2 cells with the learned potential PET-MAD, 64 runs (164 atoms): 2,102 to 5,793 s each on 4 vCPUs (AMD EPYC, Intel Xeon).", "r²SCAN relaxation in our DFT code, 128 runs (164 atoms): 162 to 1,256 s each on 16 vCPUs (AMD EPYC, Intel Xeon).", "HSE06 single point in our DFT code, 4 runs (164 atoms): 432 to 1,277 s each on 16 vCPUs (AMD EPYC, Intel Xeon)."]}